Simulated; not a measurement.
{"formula": "GaCl3", "space_group": "C2/m", "property": "relaxed structure and ground state", "method": {"name": "r²SCAN+D3", "program": "dft", "in_general": "The crystal is relaxed with density functional theory in a plane-wave PAW code, using r²SCAN+D3, with spin. That is r²SCAN, a meta-GGA functional, with the D3(BJ) correction for dispersion forces. DFT starts from a learned potential's guess (PET-MAD or PET-OMat) where that lies near the starting structure, and from the starting structure too where the guess goes far. A few collinear magnetic orders are tried wherever a moment survives, and the relaxation keeps the starting symmetry unless such an order lowers it. All this is at 0 K, for perfectly ordered crystals, without zero-point energy, spin–orbit coupling or a Hubbard U. D3 adds an attraction between pairs of atoms, whose strength goes by their elements and their numbers of neighbours. It is used with Becke–Johnson damping and without its three-body term. D4 has one, but its pair terms differ too, since they depend on charges and have other fitted numbers. In the binding between layers, chains or molecules, that difference outweighed the triples in about half of 38 crystals that we compared. For some elements the pairs' strength can change abruptly with the number of neighbours, which put steps of up to 75 meV per atom in the energies of their measured crystals as we scaled the cells. Such steps turned up with Cr, Mn, Fe, Co, Ni, Ge, Mo, Tc, Ru, Pd, In, Sn, W, Re, Tl and Pb, though seldom with some of them."}, "structure": {"cell": {"a": 11.99, "b": 6.799, "c": 7.004, "beta": 125.79}, "sites": [["Ga", "4i", 0.1592, 0, 0.2314], ["Cl", "4g", 0, 0.2397, 0], ["Cl", "4i", 0.193, 0, 0.5651], ["Cl", "4i", 0.322, 0, 0.1964]], "relaxed_in": "r²SCAN+D3", "starting_structure": "a measured one from the Crystallography Open Database", "before_relaxation": {"space_group": "C2/m", "cell": {"a": 11.948, "b": 6.855, "c": 7.05, "beta": 125.69}, "sites": [["Ga", "4i", 0.1587, 0, 0.23], ["Cl", "4g", 0, 0.2369, 0], ["Cl", "4i", 0.1924, 0, 0.5591], ["Cl", "4i", 0.3213, 0, 0.1953]]}}, "values": {"volume_Å3_per_atom": 28.95, "density_g_per_cm3": 2.53, "formation_energy_eV_per_atom": -1.355, "band_gap_eV": 4.77, "least_direct_gap_eV": 4.78, "magnetic_order": "none"}, "measured": ["Measured at an unlisted temperature: a = 11.948 Å, b = 6.855 Å, c = 7.050 Å and β = 125.69° (Zeitschrift für Kristallographie 219, 88, 2004; COD 8103997). The relaxed volume is 1.2% smaller. In the measured cell, the relaxed fractional coordinates put every atom within 0.04 Å of its measured place."], "notes_on_the_results": {"notes": ["Relaxed GaCl₃: space group C2/m, 8 atoms in the primitive cell, 28.95 Å³ per atom, 2.53 g/cm³", "Neighbours: Ga has 4 Cl (1 at 2.11, 1 at 2.13 and 2 at 2.30 Å) [GaCl₄ tetrahedron, angles 90 to 122°]. Cl1 has 2 Ga at 2.30 Å (90° apart). Cl2 has 1 Ga at 2.13 Å. Cl3 has 1 Ga at 2.11 Å. The shortest Ga–Ga distance is 3.26 Å.", "The strongest bonds, judged by their lengths, form separate Ga₂Cl₆ groups, and the shortest contact between those is Cl–Cl at 3.54 Å.", "Formation energy: −1.355 eV per atom, from α-Ga (space group Cmce) and Cl₂ molecules.", "Magnetism: no moments survive from a start with parallel spins.", "Band gap (r²SCAN+D3): 4.77 eV, indirect, from a point near k = (0.12, 0, 0.13) to Γ. At their nearest, the two edges' k-points lie 0.20 Å⁻¹ apart. The least direct gap is 4.78 eV, at Γ. Here k is in the reciprocal axes of the conventional cell."]}, "run_times": {"this_calculation": ["r²SCAN+D3 single point (8 atoms, 48 k-points, spin-polarised): 6 s on 4 vCPUs (AMD EPYC).", "r²SCAN+D3 relaxation (8 atoms, 48 k-points, 7 steps): 10 s on 4 vCPUs (AMD EPYC).", "r²SCAN+D3 relaxation (8 atoms, 192 k-points, 2 steps): 9 s on 16 vCPUs (Intel Xeon).", "r²SCAN+D3 single point with band energies, 2 runs (8 atoms, 48 k-points): 5 s (bands at 16 k-points) and 10 s (bands at 69 k-points) on 4 vCPUs (AMD EPYC).", "s-dftd3, D3 dispersion energies at several volumes (8 atoms): 1 s on 4 vCPUs (AMD EPYC).", "Together these used 4.5 vCPU-minutes."]}}